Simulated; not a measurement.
{"series": "ZrO2 with 1 X on cation sites and 1 anion vacancy, in a cell of 32 formula units, stress-free", "what_changes": "the element X", "about": "These values are gathered from the members' own records, and the series may have further members that aren't given here. A pair of members is compared in the methods that have both. The methods disagree on it if two put it in opposite orders, each by more than any stated margin, and it's otherwise too close to tell if one is within that margin. Signs are counted likewise. A percentage is null where the mean size is within the margin. Agreement between methods doesn't show that they're right.", "quantities": [{"quantity": "the monoclinic (P2₁/c) phase's energy over the polar phase's, in meV per formula unit"}, {"quantity": "the tetragonal (P4₂/nmc) phase's energy over the polar phase's, in meV per formula unit"}, {"quantity": "the polar phase's gap, in eV", "methods_and_checks": ["DFT, from structures that the learned potential PET-MAD proposed. Each semilocal functional has its own relaxations, and any other method is a single point on those of r²SCAN+rVV10. The gap counts a defect's level. The nearest checks against measurements follow. The HSE06 gap, against a film of Hf0.5Zr0.5O2: 6% too high on 1 value (mark 10%). This met our marks."], "agreement": {"margin": 0.03, "all methods": {"on_each_pair's_order": {"agree": 47, "disagree": 4, "too_close_to_tell": 4}}, "r²SCAN against r²SCAN+rVV10": {"on_each_pair's_order": {"agree": 52, "disagree": 0, "too_close_to_tell": 3}, "mean_difference": 0.0518, "mean_absolute_difference_as_percent_of_the_mean_size": 1.5}, "PBEsol against r²SCAN+rVV10": {"on_each_pair's_order": {"agree": 50, "disagree": 2, "too_close_to_tell": 3}, "mean_difference": -0.621, "mean_absolute_difference_as_percent_of_the_mean_size": 18.1}, "LDA against r²SCAN+rVV10": {"on_each_pair's_order": {"agree": 50, "disagree": 2, "too_close_to_tell": 3}, "mean_difference": -0.732, "mean_absolute_difference_as_percent_of_the_mean_size": 21.4}, "HSE06 against r²SCAN+rVV10": {"on_each_pair's_order": {"agree": 50, "disagree": 2, "too_close_to_tell": 3}, "mean_difference": 1.28, "mean_absolute_difference_as_percent_of_the_mean_size": 37.5}}}, {"quantity": "the barrier to uniform reversal by the tetragonal structure, in meV per formula unit"}, {"quantity": "the barrier to uniform reversal across the cation planes, in meV per formula unit"}, {"quantity": "the barrier on the lowest free path found, in meV per formula unit"}, {"quantity": "the polarisation that reverses by the tetragonal structure, in μC/cm²", "methods_and_checks": ["DFT, from structures that the learned potential PET-MAD proposed. Each semilocal functional has its own relaxations, and any other method is a single point on those of r²SCAN+rVV10. The nearest checks against measurements follow, for r²SCAN+rVV10. The polarisation by the tetragonal route, against spontaneous ones inferred from Y-doped HfO2 films: 12% off on 3 values (mark 20%). This met our marks. That polarisation, against √3 times the remanent one of (111) HfO2 films with Ce, Y or Zr: 2.1 times as large on 5 values (mark 20%); the changes are 46% off; 2 of 2 go the right way. This missed our marks. A remanent value counts only the part of a film that is polar and switches."], "agreement": {"margin": 0.3, "all methods": {"on_each_pair's_order": {"agree": 23, "disagree": 2, "too_close_to_tell": 20}}, "r²SCAN against r²SCAN+rVV10": {"on_each_pair's_order": {"agree": 25, "disagree": 0, "too_close_to_tell": 20}, "mean_difference": -1.94, "mean_absolute_difference_as_percent_of_the_mean_size": 4.0}, "PBEsol against r²SCAN+rVV10": {"on_each_pair's_order": {"agree": 24, "disagree": 0, "too_close_to_tell": 21}, "mean_difference": 0.75, "mean_absolute_difference_as_percent_of_the_mean_size": 1.5}, "LDA against r²SCAN+rVV10": {"on_each_pair's_order": {"agree": 23, "disagree": 0, "too_close_to_tell": 22}, "mean_difference": 2.35, "mean_absolute_difference_as_percent_of_the_mean_size": 4.8}}}, {"quantity": "the polarisation that reverses across the cation planes, in μC/cm²", "methods_and_checks": ["DFT, from structures that the learned potential PET-MAD proposed. Each semilocal functional has its own relaxations, and any other method is a single point on those of r²SCAN+rVV10. The nearest checks against measurements follow, for r²SCAN+rVV10. The polarisation by the tetragonal route, against spontaneous ones inferred from Y-doped HfO2 films: 12% off on 3 values (mark 20%). This met our marks. That polarisation, against √3 times the remanent one of (111) HfO2 films with Ce, Y or Zr: 2.1 times as large on 5 values (mark 20%); the changes are 46% off; 2 of 2 go the right way. This missed our marks. A remanent value counts only the part of a film that is polar and switches."], "agreement": {"margin": 0.3, "all methods": {"on_each_pair's_order": {"agree": 43, "disagree": 0, "too_close_to_tell": 12}}, "r²SCAN against r²SCAN+rVV10": {"on_each_pair's_order": {"agree": 45, "disagree": 0, "too_close_to_tell": 10}, "mean_difference": 1.4, "mean_absolute_difference_as_percent_of_the_mean_size": 2.1}, "PBEsol against r²SCAN+rVV10": {"on_each_pair's_order": {"agree": 44, "disagree": 0, "too_close_to_tell": 11}, "mean_difference": 0.00909, "mean_absolute_difference_as_percent_of_the_mean_size": 0.3}, "LDA against r²SCAN+rVV10": {"on_each_pair's_order": {"agree": 44, "disagree": 0, "too_close_to_tell": 11}, "mean_difference": 0.0, "mean_absolute_difference_as_percent_of_the_mean_size": 0.2}}}]}